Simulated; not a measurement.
{"formula": "RbKMnI4", "space_group": "P2_1/m", "property": "relaxed structure and formation energy", "method": {"name": "r²SCAN+U+rVV10 (U = 1.7 eV on Mn)", "program": "our DFT code", "known_error": "On oxides and halides with a U in our tests, it missed measured formation enthalpies by 0.03 eV per atom and volumes by 2% on average. Its competing phases and elements may have used any of our builds. Put on one zero, their energies agreed within 0.13 meV per atom in nine of ten, but about one magnetic run in fifty ended in another state."}, "notes": ["A learned potential took the relaxation's first steps, and DFT finished it. No distortion of lower symmetry was looked for, except any that an order of spins or orbitals brings, so the crystal may be unstable against one.", "The values with spin–orbit coupling rest on a further run, with no atom moved and the spins started along c. All the others leave it out. In our tests on six compounds, our DFT code and VASP differed by 0.01 eV per atom on average in the coupling's effect on the formation energy.", "The hull is built from a list of measured and predicted phases of these elements, in the same method. Most of those were relaxed by a learned potential and then loosely by DFT, which in a few left the potential's cell as it was.", "The energies of the metals with a U, and of O₂, F₂ and Cl₂, each have a shift that is fitted to measured formation enthalpies.", "A label such as I1 counts that element's sites, in the structure's order.", "The formation energy is relative to bcc Rb, bcc K, Mn's fitted energy and solid I₂.", "Our list of phases has no other structure of this formula, so none was compared.", "Its gap is called direct or indirect in the zone of the magnetic cell, which is twice as large as the crystal's primitive cell and folds its bands.", "In our tests on five chlorides and bromides, the gap in r²SCAN with a U was up to 1.5 eV too narrow.", "With spin–orbit coupling a gap in r²SCAN+U+rVV10 is usually too narrow, so it needn't be nearer the real one than the gap without.", "r²SCAN+U+rVV10 can choose the wrong magnetic order, or give one to a crystal that really has none."], "caution": "Some of these results are doubtful; see the notes after them.", "structure": {"cell": {"a": 7.909, "b": 8.09, "c": 9.782, "beta": 107.98}, "sites": [["Rb", "2e", 0.2493, 0.25, 0.4373], ["K", "2e", 0.2719, 0.25, 0.9437], ["Mn", "2e", 0.7218, 0.25, 0.8082], ["I", "2e", 0.9169, 0.25, 0.0885], ["I", "2e", 0.9113, 0.25, 0.6207], ["I", "4f", 0.51, 0.0072, 0.2479]], "relaxed_in": "r²SCAN+U+rVV10 (U = 1.7 eV on Mn)", "before_relaxation": {"source": "a calculated one from the Alexandria database", "space_group": "P2_1/m", "cell": {"a": 8.123, "b": 8.34, "c": 10.088, "beta": 107.98}, "sites": [["Rb", "2e", 0.2424, 0.25, 0.4352], ["K", "2e", 0.276, 0.25, 0.9459], ["Mn", "2e", 0.7241, 0.25, 0.8078], ["I", "2e", 0.9125, 0.25, 0.0777], ["I", "2e", 0.9157, 0.25, 0.6324], ["I", "4f", 0.4977, 0.0012, 0.248]]}}, "values": {"formation_energy_eV_per_atom": -1.332, "energy_above_hull_meV_per_atom": 7, "band_gap_eV": 3.82, "gap_is_direct": false, "least_direct_gap_eV": 3.85, "density_g_per_cm3": 3.83, "volume_Å3_per_atom": 42.52, "magnetic_order": "antiferromagnetic", "kind_of_order_is_decided_in_this_method": true, "net_moment_μB_per_formula_unit": 0.0, "formation_energy_with_spin_orbit_eV_per_atom": -1.316, "band_gap_with_spin_orbit_eV": 3.63, "dimensions_of_bonding": 3, "is_polar": false, "nearest_neighbours_Å": {"Mn–I": 2.7, "K–I": 3.51, "Rb–I": 3.61}, "neighbours": {"Rb": "8 I (6 at 3.61 to 3.73 and 2 at 4.23 Å) [1 more I at 4.98 Å]", "K": "8 I (6 at 3.51 to 3.58 and 2 at 4.29 Å) and 2 Mn at 4.14 and 4.16 Å [1 more I at 4.85 Å]", "Mn": "4 I (2 at 2.70 and 2 at 2.71 Å) [MnI₄ tetrahedron, angles 100 to 115°]", "I1": "1 Mn at 2.70 Å, 3 K (1 at 3.51 and 2 at 4.29 Å) and 1 Rb at 3.61 Å", "I2": "1 Mn at 2.70 Å, 1 K at 3.54 Å and 3 Rb (1 at 3.65 and 2 at 4.23 Å)", "I3": "1 Mn at 2.71 Å, 2 K at 3.58 Å and 2 Rb at 3.72 and 3.73 Å"}, "lowest_mixture_of_other_formulas": [{"formula": "Rb2MnI4", "space_group": "P2_1", "share_of_atoms": 0.5, "formation_energy_eV_per_atom": -1.347, "structure_is_by_analogy": true}, {"formula": "KMnI3", "space_group": "Pnma", "share_of_atoms": 0.357, "formation_energy_eV_per_atom": -1.186, "structure_is_by_analogy": true}, {"formula": "KI", "space_group": "Fm-3m", "share_of_atoms": 0.143, "formation_energy_eV_per_atom": -1.693, "structure_is_from": "the Materials Project"}], "energy_above_that_mixture_meV_per_atom": 7}, "notes_on_the_results": {"notes": ["The lowest orders that were compared lie within 1 meV per magnetic atom of each other, so in this method the crystal would order only below about 10 K, if at all, unless other pairs of spins couple more strongly.", "Occupations of the d shells' natural orbitals, out of 1 for each spin, with U = 1.7 eV on Mn: Mn, majority 1.00 × 5 and minority 0.09, 0.08 × 2, 0.04 × 2.", "Its band edges weren't searched for again with spin–orbit coupling, so its gap with that may be too wide."]}, "run_times": {"relaxation_and_ground_state": ["The learned potential PET-OMat, first guess at the structure, which DFT may not use (14 atoms): 7 s on 4 vCPUs (Intel Xeon).", "Our DFT code, r²SCAN+U+rVV10 single point, 7 runs (14 atoms, spin-polarised): from 32 s (12 k-points, light settings) to 43 s (16 k-points) on 4 vCPUs (Intel Xeon), summing to 4.5 min.", "Our DFT code, r²SCAN+U+rVV10 single point, 7 runs (28 atoms, 9 k-points, spin-polarised, light settings): 8 to 22 s each on 16 vCPUs (Intel Xeon), summing to 1.9 min.", "Our DFT code, r²SCAN+U+rVV10 relaxation, 5 runs (spin-polarised): from 18 s to 74 s (both of those: 14 atoms, 72 k-points, 2 steps) on 16 vCPUs (Intel Xeon), summing to 3.6 min.", "Our DFT code, r²SCAN+U+rVV10 single point with band energies, 3 runs (28 atoms, spin-polarised): from 52 s (9 k-points, bands at 14 k-points) to 3.2 min (36 k-points, bands at 29 k-points) on 16 vCPUs (Intel Xeon), summing to 7.0 min.", "Our DFT code, r²SCAN+U+rVV10+SOC single point with band energies (28 atoms, 9 k-points, bands at 14 k-points): 2.9 min on 16 vCPUs (Intel Xeon).", "Together these used 4.4 vCPU-hours."]}}